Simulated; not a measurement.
{"material": "amorphous Si₇₂Y₂₈ oxynitride with 23% N", "nominal_atomic_percent": {"N": 14.38, "O": 48.14, "Si": 26.98, "Y": 10.49}, "how_its_cells_were_made": "The learned potential PET-MAD-S 1.6 cooled 6 melts of about 102 atoms (starting temperature 3800 to 4300 K) at 83 to 95 K/ps, with its pressure corrected to DFT's, to 45% of their starting temperature, and then to 300 K in a few ps. VASP, in r²SCAN+rVV10 without spin, then relaxed each glass's atoms and volume at 0 K. Springs kept the hot anions from pairing. So fast a quench leaves more disorder than a real glass has, and the composition may really crystallise or unmix.", "cell": "Number 6 of 6. One cell's values scatter about the glass's.", "atoms_in_the_cell": {"N": 15, "O": 50, "Si": 28, "Y": 11}, "structure": {"method": "A learned potential's quench, last relaxed in r²SCAN+rVV10 by our DFT code.", "cubic_cell_side_angstrom": 11.017, "positions_angstrom": {"N": [[4.74, 5.25, 3.93], [0.58, 7.83, 6.59], [10.49, 10.44, 9.9], [5.39, 0.15, 2.23], [0.08, 4.49, 4.13], [3.57, 1.51, 0.46], [2.09, 2.79, 2.73], [8.66, 3.5, 8.16], [7.36, 4.28, 2.92], [0.26, 3.3, 6.52], [1.7, 5.54, 2.64], [8.63, 3.66, 5.33], [3.35, 7.27, 6.16], [4.8, 2.94, 2.42], [6.79, 1.85, 3.92]], "O": [[7.78, 9.21, 2.68], [1.42, 6.04, 10.96], [4.41, 2.74, 5.19], [1.64, 8.34, 3.07], [3.57, 6.8, 1.22], [5.25, 0.52, 5.83], [2.18, 7.87, 8.62], [8.29, 0.78, 8.74], [0.16, 10.23, 2.08], [0.48, 1.56, 0.57], [10.65, 1.99, 9.17], [8.93, 8.02, 5.83], [7.52, 10.29, 6.06], [10.43, 6.93, 4.12], [3.92, 9.38, 4.52], [5.93, 3.57, 9.81], [6.38, 8.32, 0.45], [7.25, 5.35, 7.13], [5.61, 8.0, 2.97], [1.78, 5.45, 7.53], [9.95, 10.18, 4.89], [1.05, 0.6, 7.17], [4.36, 6.16, 9.2], [4.06, 10.27, 10.72], [6.85, 2.3, 0.99], [5.42, 8.72, 9.05], [5.74, 4.92, 1.11], [2.49, 4.32, 5.2], [2.8, 10.3, 1.9], [9.32, 2.23, 3.07], [7.26, 6.97, 9.24], [2.7, 2.97, 7.52], [10.02, 5.65, 6.42], [10.24, 7.08, 10.03], [3.09, 4.17, 0.56], [9.58, 9.73, 7.62], [0.96, 1.37, 4.83], [8.05, 4.6, 0.19], [9.64, 1.34, 6.71], [1.85, 0.38, 9.64], [10.76, 7.19, 1.7], [1.38, 8.58, 0.33], [7.74, 9.57, 9.52], [6.57, 2.65, 6.6], [3.16, 9.96, 7.03], [9.84, 5.01, 2.02], [7.88, 6.76, 1.89], [5.49, 8.81, 6.43], [4.28, 0.96, 8.65], [4.59, 4.8, 6.77]], "Si": [[1.74, 4.02, 6.78], [3.87, 8.87, 6.06], [3.31, 2.83, 1.56], [10.96, 5.85, 2.91], [5.85, 1.95, 5.34], [2.48, 5.61, 1.11], [9.32, 1.99, 8.22], [8.27, 5.18, 1.77], [9.08, 10.38, 9.08], [5.61, 4.44, 2.7], [3.42, 0.64, 9.98], [9.0, 9.68, 6.07], [10.21, 4.24, 5.54], [1.98, 7.07, 7.17], [7.72, 3.83, 6.81], [6.58, 3.75, 0.22], [6.76, 8.33, 9.89], [0.3, 0.87, 10.19], [0.32, 7.25, 0.16], [10.32, 7.13, 5.8], [4.22, 4.4, 5.26], [1.5, 9.34, 1.85], [6.88, 8.03, 1.99], [4.07, 0.01, 1.23], [5.99, 1.73, 2.3], [0.16, 1.56, 6.22], [8.14, 2.99, 3.81], [1.64, 4.1, 3.63]], "Y": [[8.87, 5.57, 9.02], [6.02, 10.58, 7.77], [6.07, 9.95, 4.18], [0.88, 9.64, 8.11], [3.03, 1.03, 6.35], [3.53, 7.33, 3.52], [5.56, 6.72, 7.45], [4.08, 4.09, 8.97], [3.61, 7.88, 10.26], [9.89, 8.89, 3.16], [0.21, 1.41, 2.67]]}}, "density": {"method": "The volume that VASP's r²SCAN+rVV10 gave after the learned potential's quench.", "known_error": "It was 4% from the measured density (root mean square) in 45 oxide glasses and dense films.", "g_per_cm3": 3.44}, "thermal_conductivity": {"method": "Calculated by the harmonic theory of Allen and Feldman, in r²SCAN+rVV10 without spin, by our plane-wave PAW DFT code. That relaxed the cell's atoms again at its volume, to 0.003 eV/Å, and found its force constants by perturbation theory, at 500 eV and Γ. They were interpolated to 4×4×4 wavevectors, with the long-ranged forces of the Born charges. A mode's diffusivity sums its couplings to the others by the heat flux, and we gave that sum's delta function a Gaussian's standard deviation of 1.4 meV, which is four spacings of the lower half of the modes. The modes have Bose–Einstein statistics, and the structure is frozen at every temperature. Anharmonicity, the long free paths of sound waves, any electrons' heat and a film's interfaces are left out.", "known_error": "It usually reads low, and it failed its check on films. For about 55 bulk oxide glasses at room temperature, it gave a median 0.8 of the measured value, and 0.65 to 1.1 for eight in ten. About a quarter of those were measured as diffusivities, which we multiplied by our own heat capacities. For 19 oxide and nitride films the median was 0.8 too, but that range was 0.5 to 1.6, and it predicted the changes between one laboratory's films no better than assuming none. In–Zn and In–Ga–Zn oxides read 0.45 to 0.75, and no oxide of Hf or Zr could be checked. Other temperatures are nearly unchecked, and the cold values can be much lower still, as Si₃N₄'s was at 100 K.", "at_300_k_w_per_m_k": 0.753, "along_x_y_and_z_at_300_k_w_per_m_k": [0.814, 0.759, 0.686], "by_temperature_w_per_m_k": {"100 K": 0.358, "150 K": 0.507, "200 K": 0.614, "250 K": 0.693, "300 K": 0.753, "400 K": 0.835, "500 K": 0.886, "600 K": 0.919}}, "dielectric_response": {"method": "Perturbation theory in r²SCAN+rVV10 by our DFT code, on a shifted 2×2×2 mesh, with the ions' part from the harmonic modes at Γ. One soft mode can dominate that part in a cell.", "known_error": "These weren't themselves checked against measurements. In 356 oxide cells both constants were a median 2% above those of a method in VASP, whose static constant erred by about 25% against measured oxides. That one was 1.6 to 1.8 times too high for five of nine films with much La or Zr, and only 0.4 to 0.6 of the four highest measured constants, those of Nb₂O₅, SrTa₂O₆, LaLuO₃ and a bismuth borate.", "electronic_dielectric_constant": 3.11, "static_dielectric_constant": 9.66, "mean_born_charges_e": {"N": -2.22, "O": -1.93, "Si": 3.19, "Y": 3.7}}, "run_times": ["r²SCAN+rVV10 relaxation, perturbation theory with a field and Allen–Feldman sums in our DFT code (104 atoms): 419 s on 16 vCPUs (AMD EPYC)."]}